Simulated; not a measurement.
{"property": "formation energy and charge levels of a defect in a 2D semiconductor or insulator", "host": "monolayer PtSe₂ (1T)", "formula": "PtSe2", "defect": "Pd on a site of Pt beside C on a site of Se", "symbol": "Pd_Pt–C_Se", "series": ["Atoms on a site of Pt, beside C on a site of Se, in monolayer PtSe₂, with what is put in changing", "Monolayers with Pd on the site of a cation beside C on the site of an anion, with the host changing"], "method": "Plane-wave PAW DFT in our DFT code, on a free-standing monolayer that repeats only in its plane, with no symmetry and no vibrations. r²SCAN+rVV10 made 79 rough relaxations in a cell of 36 sites at one k-point, from different sites, remade bonds, random moves and net spins, and from the lowest neutral shapes among 120 relaxations in a learned potential. The search had no starts from the learned potential PET-MAD. In 3,051 other cases its starts gave a neutral form over 0.1 eV (4% of a typical gap) below the other first starts' in 1.0%, and such a form of another defect in 2.4%. That test covered only neutral states. r²SCAN+rVV10 relaxed the lowest few at each charge in the main cell of 75 sites at Γ, and HSE06, which has no dispersion here, relaxed the lowest few of those, and each charge's shape at the next. r²SCAN+rVV10 also tried HSE06's lowest. rev-vdW-DF2 relaxed only r²SCAN+rVV10's lowest, or failing that HSE06's. Each of these three functionals has its own lattice, which is held. Forces were brought under 0.025 eV/Å. The charges from −2 to +2 were tried. The screened hybrid is a single point on HSE06's structure. It is r²SCAN with a share of exact exchange that follows the sheet's calculated screening, from 6% at short range to 100% at long range. Spin–orbit coupling is only in the values that name it, which are single points with any moment along the normal. Each listed charge's lowest state in the main cell was tested by our DFT code's search for lower electronic states. A charged cell is corrected to a lone defect by our own form of the dielectric-slab correction (after Komsa and others, Phys. Rev. X 4, 031044), with r²SCAN+rVV10's static polarisabilities and the far atoms' potentials. The large cell has 192 sites.", "lab_check_and_known_error": "This kind missed its lab check for levels, sites and ionisation energies, and passed it for the type of doping. The levels were measured by tunnelling in Mo and W dichalcogenides on substrates, while these sheets are free, and are themselves uncertain by 0.1 to 0.35 eV. With spin–orbit shifts added, HSE06's one-electron levels missed 21 measured depths by 0.30 eV on average (14% of the gap, against a mark of 10%), mostly by being shallower, and ordered 87% of clearly different pairs rightly. Its charge transition levels missed 12 by 0.29 eV (15%), the screened hybrid's by 0.27 (14%), and both ordered only 55% rightly. HSE06 had the measured type of doping in 24 of 26 cases, and the site, shape or spin in 10 of 14, some of them measured on thicker crystals, and two hosts' ionisation energies missed by 3% on average. Before doubtful measurements were set aside those were 25 of 29, 10 of 15 and, for three hosts, 6%. No formation energy was checked against a measurement. In r²SCAN+rVV10, and mostly in Mo and W dichalcogenides, a cell about twice as large moved formation energies and levels by 0.02 eV on average (under 1% of the mean energy or gap), though a shallow carrier's can move by 0.2. In that functional VASP repeated 49 formation energies to 0.02 eV on average (0.7% of their mean size), and 99 levels to under 0.01 eV (0.3% of the gap). In 59 cases from across this kind, a search with three times the starts found an HSE06 state that was over 0.1 eV lower (4% of a typical gap) at 10 of 195 charges, by up to 0.85 eV, though at none in a Mo or W dichalcogenide.", "definitions": "A defect counts as named while its guests stay near their sites and no other atom leaves its own by most of a bond. Other defects of the same atoms, such as swaps, weren't searched in full. Charge transition levels are thermodynamic, between the lowest shapes and spins found at each charge, and include the weakly screened energy of charging a sheet in vacuum. Of the band gaps, only the screened hybrid's and G₀W₀'s have that energy too, so a level just beyond another method's edge (a negative depth) can be inside a free sheet's gap. The screened hybrid's depths can be a few tenths of an eV too large, as its gap is mostly wider than G₀W₀'s and lacks spin–orbit coupling. A substrate or a dielectric would narrow the gap, and make donors and acceptors shallower. A carrier spreads over the cell if its mean weight on the outer half of the atoms is over 60% of that on all. A charge that is only such a carrier isn't counted, and a method that doesn't hold a charge has no value for its levels. A defect that is positive at mid-gap acts as a donor, and one that is negative as an acceptor, while a neutral one may still be a deep trap. There two charges are given where a level lies within 0.1 eV, and a neutral defect's spread carrier counts as given up. The screening length is 2π times the in-plane polarisability. One-electron levels are Kohn–Sham eigenvalues above that method's valence band, aligned by the far atoms with no charge correction. They're among the ten bands on either side of the last filled one, less those that spread over the cell. Without spin or spin–orbit coupling each holds two electrons. HSE06's solid reservoirs have r²SCAN+rVV10's cells, which are scaled to its own minimum unless they hold layers, chains or molecules. In a limit that is rich in one of the host's elements, the monolayer sets the other's, and no further compound is considered. A method in which the monolayer is unstable against its elements has no such limits. Heights count from the bent sheet, and nearest atoms are in Å from the defect's middle, with z along the normal. Moments are Hirshfeld's. A small v is a vacancy.", "notes": ["HSE06 suits metals poorly, so its formation energies that rest on metallic Pt are less sure, though the levels don't rest on that. In HSE06, r²SCAN+rVV10 and rev-vdW-DF2 that metal has a cohesion of about 4.9, 6.1 and 5.9 eV an atom.", "HSE06 suits metals poorly, so its formation energies that rest on metallic Pd are less sure, though the levels don't rest on that. In HSE06, r²SCAN+rVV10 and rev-vdW-DF2 that metal has a cohesion of about 3.0, 4.4 and 4.0 eV an atom.", "In HSE06 the level to the charge +2 lies well inside the valence band, and isn't listed.", "In r²SCAN+rVV10 the level to the charge -2 lies well inside the conduction band, and isn't listed."], "host_values": {"lattice_constants_Å": {"HSE06": [3.692], "r²SCAN+rVV10": [3.684], "rev-vdW-DF2": [3.719]}, "bonds_in_HSE06_Å": {"Pt–Se": [2.5]}, "band_gap_eV": {"HSE06": 1.98, "screened hybrid": 2.47, "r²SCAN+rVV10": 1.57, "rev-vdW-DF2": 1.3, "r²SCAN+rVV10 with spin–orbit coupling": 1.4, "G₀W₀ from r²SCAN, on HSE06's structure": 2.35}, "valence_band_from_the_vacuum_eV": {"HSE06": -6.13, "screened hybrid": -6.44, "r²SCAN+rVV10": -5.95, "rev-vdW-DF2": -5.86, "r²SCAN+rVV10 with spin–orbit coupling": -5.75}, "static_screening_length_in_r²SCAN+rVV10_Å": 45.9, "formation_energy_eV_per_formula_unit": {"HSE06": -1.55, "r²SCAN+rVV10": -1.06, "rev-vdW-DF2": -0.88}}, "formation_energy_when_neutral_eV": {"from fcc Pd, graphite, fcc Pt and solid Se (P3_121)": {"HSE06": 4.87, "r²SCAN+rVV10": 4.45, "rev-vdW-DF2": 4.12, "r²SCAN+rVV10 in the large cell": 4.53}, "on the two limits": "They are lower bounds, since a guest's own compounds with the host's elements may form first, which can raise them by several eV.", "Pt-rich, with Pd from fcc Pd and C from graphite": {"HSE06": 4.1, "r²SCAN+rVV10": 3.92, "rev-vdW-DF2": 3.68}, "Se-rich, with Pd from fcc Pd and C from graphite": {"HSE06": 3.32, "r²SCAN+rVV10": 3.39, "rev-vdW-DF2": 3.24}}, "energy_to_part_it_into_its_two_neutral_defects_eV": {"HSE06": -0.14, "r²SCAN+rVV10": -0.13, "rev-vdW-DF2": -0.13}, "charge_with_the_Fermi_level_at_mid_gap": {"HSE06": "0", "screened hybrid": "0", "r²SCAN+rVV10": "0", "rev-vdW-DF2": "0"}, "charges_stable_within_the_gap": {"HSE06": [0, -1], "screened hybrid": [1, 0, -1]}, "charge_transition_levels": [{"transition": "(+1/0)", "from_the_vacuum_eV": {"HSE06": -6.2, "screened hybrid": -6.17, "r²SCAN+rVV10": -6.1, "rev-vdW-DF2": -6.05, "r²SCAN+rVV10 with spin–orbit coupling": -6.03, "r²SCAN+rVV10 in the large cell": -6.09}, "above_the_valence_band_eV": {"HSE06": -0.06, "screened hybrid": 0.27, "r²SCAN+rVV10": -0.15, "rev-vdW-DF2": -0.19, "r²SCAN+rVV10 with spin–orbit coupling": -0.28, "r²SCAN+rVV10 in the large cell": -0.14}, "below_the_conduction_band_eV": {"HSE06": 2.04, "screened hybrid": 2.21, "r²SCAN+rVV10": 1.72, "rev-vdW-DF2": 1.49, "r²SCAN+rVV10 with spin–orbit coupling": 1.68, "r²SCAN+rVV10 in the large cell": 1.71}}, {"transition": "(0/-1)", "from_the_vacuum_eV": {"HSE06": -4.4, "screened hybrid": -4.43, "r²SCAN+rVV10": -4.38, "rev-vdW-DF2": -4.34, "r²SCAN+rVV10 with spin–orbit coupling": -4.37, "r²SCAN+rVV10 in the large cell": -4.43}, "above_the_valence_band_eV": {"HSE06": 1.73, "screened hybrid": 2.01, "r²SCAN+rVV10": 1.57, "rev-vdW-DF2": 1.53, "r²SCAN+rVV10 with spin–orbit coupling": 1.38, "r²SCAN+rVV10 in the large cell": 1.52}, "below_the_conduction_band_eV": {"HSE06": 0.25, "screened hybrid": 0.46, "r²SCAN+rVV10": 0.0, "rev-vdW-DF2": -0.22, "r²SCAN+rVV10 with spin–orbit coupling": 0.02, "r²SCAN+rVV10 in the large cell": 0.05}}], "agreement_of_the_methods": "HSE06, r²SCAN+rVV10 and rev-vdW-DF2 agree on the sign of the formation energy from the elements, and span 0.75 eV, or 15% of the largest. HSE06, screened hybrid, r²SCAN+rVV10 and rev-vdW-DF2 agree on its charge at mid-gap. From the vacuum, the 4 functionals' (+1/0) levels span 0.15 eV, or 8% of HSE06's gap. From the vacuum, the 4 functionals' (0/-1) levels span 0.09 eV, or 5% of HSE06's gap.", "states": [{"charge": 1, "method": "HSE06", "net_spin_μB": 1, "structure": "One Pd lies 0.07 Å along the normal and 0.18 Å sideways from a site of Pt, with 1 C at 2.15 Å and 5 Se at 2.49 (×2), 2.51 (×2) and 2.62 Å. One C lies 0.92 Å inwards and 0.15 Å sideways from a site of Se, with 2 Pt at 1.98 Å and 1 Pd at 2.15 Å. The two sites are 2.50 Å apart. The Pd and the C are 2.14 Å apart.", "largest_moments_μB": ["Se 0.33", "C 0.11", "Se 0.07", "Se 0.07"], "Bader_charges_e": ["Pd +0.29", "C -0.23"], "one_electron_levels_in_the_gap_eV": {"HSE06": ["1.69: up, empty, 37% on Se, 28% on C, 26% on Pt, 9% on Pd", "1.74: up, empty, 64% on Se, 21% on Pd, 14% on Pt", "1.90: up, empty, 54% on Se, 30% on Pt, 9% on Pd, 7% on C", "1.97: up, empty, 64% on Se, 35% on Pt", "0.47: down, empty, 71% on Se, 14% on Pt, 11% on C", "1.75 (×2): down, empty, 53% on Se, 22% on Pt, 14% on C, 13% on Pd"], "r²SCAN+rVV10 with spin–orbit coupling": ["0.09: empty", "1.09 (×2): empty", "1.15 (×2): empty", "1.32 (×2): empty"]}, "charge_correction_eV": 0.73, "nearest_atoms": ["Pd 0.00 -1.05 -0.18", "C 0.00 1.05 0.25", "Pt -1.74 1.90 -0.17", "Pt 1.74 1.90 -0.17", "Se 1.78 -2.18 1.18", "Se -1.78 -2.18 1.18", "Se -1.89 -0.19 -1.55", "Se 1.89 -0.19 -1.55", "Se 0.00 -3.39 -1.36", "Se 0.00 3.10 -1.53", "Se -1.80 4.00 1.21", "Se 1.80 4.00 1.21", "Se 3.59 0.90 1.19", "Se -3.59 0.90 1.19", "Pt 1.83 -4.40 -0.04", "Pt -1.83 -4.40 -0.04", "Pt 3.68 -1.22 -0.12", "Pt -3.68 -1.22 -0.12"]}, {"charge": 0, "method": "HSE06", "net_spin_μB": 0, "structure": "One Pd lies 0.09 Å along the normal and 0.14 Å sideways from a site of Pt, with 1 C at 2.07 Å and 5 Se at 2.49 (×2), 2.52 (×2) and 2.60 Å. One C lies 0.91 Å inwards from a site of Se, with 2 Pt at 2.02 Å and 1 Pd at 2.07 Å. The two sites are 2.50 Å apart. The sheet bends by 0.2 Å across the cell. The Pd and the C are 2.07 Å apart.", "Bader_charges_e": ["Pd +0.34", "C -0.26"], "one_electron_levels_in_the_gap_eV": {"HSE06": ["0.11: filled, 79% on Se, 11% on Pt, 7% on C", "1.78: empty, 64% on Se, 20% on Pd, 16% on Pt", "1.83: empty, 42% on Se, 29% on Pt, 23% on C, 6% on Pd"], "r²SCAN+rVV10 with spin–orbit coupling": ["0.06 (×2): filled", "1.14 (×2): empty", "1.22 (×2): empty"]}, "nearest_atoms": ["Pd 0.00 -1.01 -0.21", "C 0.00 1.01 0.24", "Pt 1.72 1.97 -0.20", "Pt -1.72 1.98 -0.20", "Se -1.79 -2.12 1.17", "Se 1.79 -2.12 1.17", "Se 1.90 -0.12 -1.56", "Se -1.90 -0.12 -1.56", "Se 0.00 -3.33 -1.39", "Se 0.00 3.18 -1.55", "Se 3.57 0.97 1.18", "Se -3.57 0.97 1.18", "Se 1.78 4.08 1.18", "Se -1.78 4.08 1.18", "Pt 1.84 -4.32 -0.03", "Pt -1.84 -4.32 -0.03", "Pt -3.68 -1.15 -0.12", "Pt 3.68 -1.15 -0.12"]}, {"charge": -1, "method": "HSE06", "net_spin_μB": 1, "structure": "One Pd lies 0.08 Å along the normal and 0.15 Å sideways from a site of Pt, with 1 C at 2.12 Å and 5 Se at 2.46 (×2), 2.52 (×2) and 2.70 Å. One C lies 0.72 Å inwards from a site of Se, with 2 Pt at 2.08 Å and 1 Pd at 2.12 Å. The two sites are 2.50 Å apart. The sheet bends by 0.2 Å across the cell. The Pd and the C are 2.12 Å apart.", "largest_moments_μB": ["C 0.50", "Pd 0.11", "Pt 0.08", "Pt 0.08", "Se 0.05"], "Bader_charges_e": ["Pd +0.33", "C -0.31"], "one_electron_levels_in_the_gap_eV": {"HSE06": ["0.13: up, filled, 81% on Se, 12% on Pt, 6% on C", "0.24: up, filled, 75% on Se, 14% on Pt, 9% on C", "0.91: up, filled, 41% on Se, 32% on C, 18% on Pt, 8% on Pd", "0.19: down, filled, 77% on Se, 13% on Pt, 8% on C", "0.35: down, filled, 72% on Se, 14% on Pt, 10% on C"], "r²SCAN+rVV10 with spin–orbit coupling": ["0.02: filled", "0.07: filled", "0.21: filled", "0.27: filled", "0.85: filled", "1.34 (×2): empty"]}, "charge_correction_eV": 0.75, "nearest_atoms": ["Pd 0.00 -1.01 -0.20", "C 0.00 1.01 0.44", "Pt -1.72 1.98 -0.20", "Pt 1.72 1.98 -0.20", "Se 1.80 -2.13 1.17", "Se -1.80 -2.13 1.17", "Se 1.86 -0.11 -1.53", "Se -1.86 -0.11 -1.53", "Se 0.00 -3.42 -1.42", "Se 0.00 3.15 -1.53", "Se 3.57 0.96 1.17", "Se -3.57 0.96 1.17", "Se -1.78 4.09 1.17", "Se 1.78 4.09 1.17", "Pt 1.84 -4.33 -0.03", "Pt -1.84 -4.33 -0.03", "Pt 3.67 -1.15 -0.13", "Pt -3.67 -1.15 -0.13"]}], "lowest_neutral_shapes_of_the_search": [{"method": "r²SCAN+rVV10, roughly, in the small cell", "above_the_lowest_eV": 0.0, "net_spin_μB": 0, "structure": "One Pd lies 0.05 Å along the normal and 0.14 Å sideways from a site of Pt, with 1 C at 2.08 Å and 5 Se at 2.50 (×2), 2.53 (×2) and 2.61 Å. One C lies 0.88 Å inwards from a site of Se, with 2 Pt at 2.01 Å and 1 Pd at 2.08 Å. The two sites are 2.51 Å apart. The Pd and the C are 2.08 Å apart."}, {"method": "r²SCAN+rVV10, roughly, in the small cell", "above_the_lowest_eV": 1.51, "net_spin_μB": 0, "structure": "One Pd lies 0.06 Å sideways from a site of Pt, with 5 Se at 2.45, 2.50 (×2), 2.51 and 2.53 Å. One C lies 1.56 Å inwards and 1.19 Å sideways from a site of Se, with 2 Pt at 1.84 and 1.94 Å and 1 Se at 1.94 Å. The two sites are 2.51 Å apart. Of the host's atoms, these have drawn apart: Pt–Se from 2.51 to 3.10 Å and Pt–Se from 2.51 to 3.32 Å. The Pd and the C are 3.35 Å apart."}, {"method": "r²SCAN+rVV10, roughly, in the small cell", "above_the_lowest_eV": 1.53, "net_spin_μB": 0, "structure": "One Pd lies 0.60 Å along the normal and 0.31 Å sideways from a site of Pt, with 1 C at 1.85 Å and 3 Se at 2.49 (×2) and 2.54 Å. From it, that site's other neighbours are 2 Se at 3.29 Å. One C lies 0.08 Å from the sheet's middle plane, in a hollow, with 1 Pd at 1.85 Å, 1 Se at 1.92 Å and 1 Pt at 1.95 Å. A site of Se is empty, and around it Pt–Pt is 3.82 Å, against 3.68 Å in the perfect sheet. The two sites are 2.51 Å apart. The Pd and the C are 1.85 Å apart."}], "run_times": ["r²SCAN+rVV10 single point in our DFT code (36 atoms): 16 s on 4 vCPUs (AMD EPYC).", "r²SCAN+rVV10 rough relaxations of the search, up to eight in turn, in our DFT code, 16 runs (36 atoms): 113 to 1,291 s each on 4 vCPUs (AMD EPYC 9755).", "relaxations with a learned potential, and not DFT (36 atoms): 7 s on one shared H100.", "r²SCAN+rVV10 single point in our DFT code, 6 runs (75 atoms): 33 to 188 s each on 16 vCPUs (AMD EPYC, AMD EPYC 9755).", "r²SCAN+rVV10 relaxation in our DFT code, 7 runs (75 atoms): 132 to 357 s each on 16 vCPUs (AMD EPYC 9755).", "HSE06 single point in our DFT code (75 atoms): 15 s on one H200.", "HSE06 relaxation in our DFT code, 7 runs (75 atoms): 13 to 22 s each on one H100.", "HSE06 search for a lower electronic state in our DFT code, 4 runs (75 atoms): 25 to 35 s each on one H100.", "r²SCAN+rVV10 search for a lower electronic state in our DFT code, 4 runs (75 atoms): 418 to 668 s each on 16 vCPUs (AMD EPYC 9755).", "screened hybrid single point in our DFT code (75 atoms): 23 s on one H200.", "screened hybrid single point with a search for a lower electronic state in our DFT code, 4 runs (75 atoms): 42 to 89 s each on one H100.", "rev-vdW-DF2 single point in our DFT code (75 atoms): 21 s on 16 vCPUs (AMD EPYC).", "rev-vdW-DF2 relaxation with a search for a lower electronic state in our DFT code, 4 runs (75 atoms): 80 to 242 s each on 16 vCPUs (AMD EPYC 9755).", "r²SCAN+rVV10 spin–orbit single point in our DFT code (75 atoms): 12 s on one H100.", "r²SCAN+rVV10 spin–orbit single point with a search for a lower electronic state in our DFT code, 4 runs (75 atoms): 24 to 40 s each on one H100.", "r²SCAN+rVV10 single point in our DFT code (192 atoms): 16 s on one H200.", "r²SCAN+rVV10 relaxation in our DFT code, 4 runs (192 atoms): 25 to 39 s each on one H100."]}